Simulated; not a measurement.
{"formula": "K3Ta2AsSe11", "space_group": "Cc", "property": "formation and cohesive energy", "units": {"formation energy": "eV per atom", "cohesive energy": "eV per atom"}, "notes": ["The measured volume is a single paper's, mostly at room temperature, and other papers' can differ from it by 1 or 2%.", "These energies are for 0 K, without zero-point motion, and without spin–orbit coupling unless their method names it.", "The starting structure is a measured one from the Crystallography Open Database, with 34 atoms in the primitive cell.", "A method without structure_from relaxed the crystal itself. Its time sums all of its runs on this crystal, with any search of magnetic orders. A method with structure_from starts from that ground state, whose runs its time leaves out, and so does one with relaxed_again_from, which then relaxes the crystal by its own method. Runs on elements and free atoms, which many crystals share, are mostly left out too. Machines differ, so like runs' times can differ severalfold. K-points are counted before symmetry."], "calculated": {"the local density approximation": [{"method": "LDA", "program": "our DFT code", "notes": ["Its PAW files were made for PBE, and in tests two programs' LDA formation energies typically differed by 0.01 eV per atom, and by 0.02 in oxides."], "values": {"formation energy": -0.717}, "volume_above_measured_percent": -8.1, "vCPU_hours": 1.2, "longest_run": "Our DFT code, LDA relaxation (34 atoms, 12 k-points, 10 steps): 77 s on 16 vCPUs (Intel Xeon)"}], "GGAs": [{"method": "AM05", "program": "VASP 6.6.1", "values": {"formation energy": -0.716}, "volume_above_measured_percent": 4.0}, {"method": "BLYP", "program": "our DFT code", "caution": "Some of these results are doubtful; see the notes after them.", "values": {"formation energy": -0.759}, "volume_above_measured_percent": 21.5, "vCPU_hours": 1.8, "longest_run": "Our DFT code, BLYP single point with band energies (34 atoms, 12 k-points, bands at 36 k-points): 90 s on 16 vCPUs (Intel Xeon)", "notes_on_the_results": {"notes": ["Its relaxation moved far from the starting structure, so its bonding may differ from the real crystal's."]}}, {"method": "PBE", "program": "VASP 6.6.1", "values": {"formation energy": -0.733}, "volume_above_measured_percent": 8.4}, {"method": "PBE", "program": "our DFT code", "values": {"formation energy": -0.735}, "volume_above_measured_percent": 8.4, "vCPU_hours": 0.96, "longest_run": "Our DFT code, PBE single point with band energies (34 atoms, 12 k-points, bands at 60 k-points): 54 s on 16 vCPUs (AMD EPYC)"}, {"method": "PBEsol", "program": "our DFT code", "values": {"formation energy": -0.715}, "volume_above_measured_percent": -1.9, "vCPU_hours": 1.2, "longest_run": "Our DFT code, PBEsol single point with band energies (34 atoms, 12 k-points, bands at 54 k-points): 62 s on 16 vCPUs (Intel Xeon)"}, {"method": "PBEsol", "program": "VASP 6.6.1", "values": {"formation energy": -0.712}, "volume_above_measured_percent": -1.7}, {"method": "revPBE", "program": "our DFT code", "values": {"formation energy": -0.702}, "volume_above_measured_percent": 20.0, "vCPU_hours": 1.5, "longest_run": "Our DFT code, revPBE single point with band energies (34 atoms, 12 k-points, bands at 45 k-points): 96 s on 16 vCPUs (Intel Xeon)"}, {"method": "RPBE", "program": "our DFT code", "caution": "Some of these results are doubtful; see the notes after them.", "values": {"formation energy": -0.695}, "volume_above_measured_percent": 22.4, "vCPU_hours": 1.7, "longest_run": "Our DFT code, RPBE single point with band energies (34 atoms, 12 k-points, bands at 45 k-points): 66 s on 16 vCPUs (Intel Xeon)", "notes_on_the_results": {"notes": ["Its relaxation moved far from the starting structure, so its bonding may differ from the real crystal's."]}}], "GGAs with dispersion forces": [{"method": "BEEF-vdW", "program": "VASP 6.6.1", "values": {"formation energy": -0.733}, "volume_above_measured_percent": 9.2}, {"method": "optB86b-vdW", "program": "VASP 6.6.1", "values": {"formation energy": -0.735}, "volume_above_measured_percent": -1.1}, {"method": "optB88-vdW", "program": "VASP 6.6.1", "values": {"formation energy": -0.759}, "volume_above_measured_percent": 0.8}, {"method": "PBE+D3", "program": "our DFT code", "values": {"formation energy": -0.715}, "volume_above_measured_percent": -3.2, "vCPU_hours": 1.2, "longest_run": "Our DFT code, PBE+D3 single point with band energies (34 atoms, 12 k-points, bands at 73 k-points): 79 s on 16 vCPUs (Intel Xeon)"}, {"method": "rev-vdW-DF2", "program": "VASP 6.6.1", "values": {"formation energy": -0.725}, "volume_above_measured_percent": -0.8}, {"method": "revPBE+D3", "program": "our DFT code", "values": {"formation energy": -0.699}, "volume_above_measured_percent": -5.4, "vCPU_hours": 1.5, "longest_run": "Our DFT code, revPBE+D3 single point with band energies (34 atoms, 12 k-points, bands at 73 k-points): 2.0 min on 16 vCPUs (Intel Xeon)"}, {"method": "rVV10", "program": "VASP 6.6.1", "values": {"formation energy": -0.698}, "volume_above_measured_percent": 2.1}, {"method": "vdW-DF-cx", "program": "VASP 6.6.1", "values": {"formation energy": -0.721}, "volume_above_measured_percent": -2.0}, {"method": "vdW-DF2", "program": "VASP 6.6.1", "values": {"formation energy": -0.754}, "volume_above_measured_percent": 12.0}, {"method": "vdW-DF3-opt2", "program": "VASP 6.6.1", "values": {"formation energy": -0.722}, "volume_above_measured_percent": -2.1}], "meta-GGAs": [{"method": "MS2", "program": "VASP 6.6.1", "values": {"formation energy": -0.773}, "volume_above_measured_percent": 3.1}, {"method": "revTPSS", "program": "VASP 6.6.1", "notes": ["In our tests this functional took one or more elements, which it isn't run on, to energies that seem too low by over 0.1 eV per atom. A compound could do the same."], "values": {"formation energy": -0.768}, "volume_above_measured_percent": 3.3}, {"method": "r²SCAN", "program": "our DFT code", "values": {"formation energy": -0.854, "cohesive energy": 3.74}, "volume_above_measured_percent": 4.1, "vCPU_hours": 1.7, "longest_run": "Our DFT code, r²SCAN single point with band energies (34 atoms, 12 k-points, bands at 52 k-points): 2.0 min on 16 vCPUs (Intel Xeon)"}, {"method": "r²SCAN", "program": "VASP 6.6.1", "values": {"formation energy": -0.855, "cohesive energy": 3.74}, "volume_above_measured_percent": 4.0}, {"method": "r²SCAN", "program": "ABINIT 10.8.3", "values": {"formation energy": -0.855}, "volume_above_measured_percent": 4.2}, {"method": "r²SCAN+D3", "program": "our DFT code", "values": {"formation energy": -0.852}, "volume_above_measured_percent": -0.8, "vCPU_hours": 1.5, "longest_run": "Our DFT code, r²SCAN+D3 single point with band energies (34 atoms, 12 k-points, bands at 60 k-points): 74 s on 16 vCPUs (AMD EPYC)"}, {"method": "r²SCAN+D4", "program": "our DFT code", "values": {"formation energy": -0.845}, "volume_above_measured_percent": 1.0, "vCPU_hours": 1.6, "longest_run": "Our DFT code, r²SCAN+D4 single point with band energies (34 atoms, 12 k-points, bands at 45 k-points): 1.8 min on 16 vCPUs (Intel Xeon)"}, {"method": "r²SCAN+rVV10", "program": "our DFT code", "values": {"formation energy": -0.844, "cohesive energy": 3.92}, "volume_above_measured_percent": -0.6, "vCPU_hours": 1.7, "longest_run": "Our DFT code, r²SCAN+rVV10 single point with band energies (34 atoms, 12 k-points, bands at 67 k-points): 2.4 min on 16 vCPUs (Intel Xeon)"}, {"method": "r²SCAN-L", "program": "VASP 6.6.1", "notes": ["In our tests this functional took one or more elements, which it isn't run on, to energies that seem too low by over 0.1 eV per atom. A compound could do the same."], "values": {"formation energy": -0.819}, "volume_above_measured_percent": 3.3}, {"method": "r²SCAN+rVV10, corrected for spin–orbit coupling", "program": "our DFT code", "structure_from": "r²SCAN+rVV10", "spin_orbit_shift_from": {"formation energy": "r²SCAN+rVV10+SOC in our DFT code"}, "values": {"formation energy": -0.842}, "vCPU_hours": 0.36, "longest_run": "Our DFT code, r²SCAN+rVV10+SOC single point with band energies (34 atoms, 9 k-points, bands at 15 k-points): 81 s on 16 vCPUs (AMD EPYC)"}, {"method": "r²SCAN, corrected for spin–orbit coupling", "program": "our DFT code", "structure_from": "r²SCAN", "spin_orbit_shift_from": {"formation energy": "r²SCAN+SOC in our DFT code"}, "values": {"formation energy": -0.852}, "vCPU_hours": 0.46, "longest_run": "Our DFT code, r²SCAN+SOC single point with band energies (34 atoms, 9 k-points, bands at 14 k-points): 1.7 min on 16 vCPUs (Intel Xeon)"}], "hybrid functionals": [{"method": "B3LYP", "program": "our DFT code", "caution": "Some of these results are doubtful; see the notes after them.", "values": {"formation energy": -0.848}, "volume_above_measured_percent": 16.6, "vCPU_hours": 5.0, "longest_run": "Our DFT code, B3LYP relaxation (34 atoms, 9 k-points, 10 steps): 3.6 min on 32 vCPUs (AMD EPYC)", "notes_on_the_results": {"notes": ["Its relaxation moved far from the starting structure, so its bonding may differ from the real crystal's."]}}, {"method": "HSE06", "program": "our DFT code", "values": {"formation energy": -0.823}, "volume_above_measured_percent": 6.9, "vCPU_hours": 4.3, "longest_run": "Our DFT code, HSE06 single point with band energies (34 atoms, 9 k-points, bands at 5 k-points): 2.5 min on 32 vCPUs (Intel Xeon)"}, {"method": "HSE06+D3", "program": "our DFT code", "values": {"formation energy": -0.817}, "volume_above_measured_percent": -6.8, "vCPU_hours": 8.5, "longest_run": "Our DFT code, HSE06+D3 relaxation (34 atoms, 9 k-points, 10 steps): 9.5 min on 32 vCPUs (Intel Xeon)"}, {"method": "HSEsol", "program": "our DFT code", "values": {"formation energy": -0.829}, "volume_above_measured_percent": -0.5, "vCPU_hours": 31, "longest_run": "Our DFT code, HSEsol relaxation (34 atoms, 9 k-points, 10 steps): 47 min on 32 vCPUs (AMD EPYC)"}, {"method": "PBE0", "program": "our DFT code", "values": {"formation energy": -0.834}, "volume_above_measured_percent": 6.7, "vCPU_hours": 5.8, "longest_run": "Our DFT code, PBE0 relaxation (34 atoms, 9 k-points, 10 steps): 5.6 min on 32 vCPUs (AMD EPYC)"}, {"method": "r²SCAN0", "program": "our DFT code", "values": {"formation energy": -0.907}, "volume_above_measured_percent": 3.8, "vCPU_hours": 4.3, "longest_run": "Our DFT code, r²SCAN0 relaxation (34 atoms, 9 k-points, 8 steps): 2.5 min on 32 vCPUs (AMD EPYC)"}, {"method": "r²SCANh", "program": "our DFT code", "values": {"formation energy": -0.877}, "volume_above_measured_percent": 4.0, "vCPU_hours": 3.9, "longest_run": "Our DFT code, r²SCANh single point with band energies (34 atoms, 8 k-points, bands at 4 k-points): 2.0 min on 32 vCPUs (AMD EPYC)"}, {"method": "HSE06, corrected for spin–orbit coupling", "program": "our DFT code", "structure_from": "HSE06", "spin_orbit_shift_from": {"formation energy": "r²SCAN+SOC in our DFT code"}, "values": {"formation energy": -0.821}, "vCPU_hours": 6.2, "longest_run": "Our DFT code, HSE06+SOC single point with band energies (34 atoms, 4 k-points, bands at 3 k-points): 10 min on 32 vCPUs (AMD EPYC)"}]}, "without_a_value": [{"methods": ["HSE06 in VASP", "LAK in VASP", "SCAN in VASP"], "why": "It gave no result. The electrons did not reach self-consistency."}, {"methods": ["OFR2 in VASP"], "why": "Our set-up doesn't run it."}], "notes_on_the_results": {"notes_on_several_methods": [{"methods": ["r²SCAN", "r²SCAN, corrected for spin–orbit coupling"], "note": "Its formation energy is from bcc K (space group Im-3m), bcc Ta (space group Im-3m), black As (space group Cmce, not its usual form) and trigonal Se (space group P3_121)."}]}}